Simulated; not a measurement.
{"formula": "VS2", "space_group": "P-3m1", "property": "one free layer's structure and bands, and the energy to peel it off the crystal", "method": {"name": "r²SCAN+rVV10, with HSE06 for the gap that is marked so", "program": "dft", "known_error": "Layers with moments or a Hubbard U are all but untested against measurement, and in our tests of r²SCAN+rVV10 on others its exfoliation energies lay within the wide scatter of measurements for three crystals and 35% under the one measurement for a fourth, the gaps of 11 monolayers were on average a fifth narrower than tunnelling spectra give on a substrate (which itself narrows them), and the ionisation energies of three dichalcogenides were within 0.15 eV of the usual values on a substrate, so that with the narrow gaps their affinities came out 0.4 to 0.6 eV too large, while wide-gap BN's ionisation energy was 1.5 eV too small. Those tests were all without HSE06."}, "notes": ["The layer's values leave out spin–orbit coupling.", "The free layer keeps the order of spins that it has within the crystal, and no other was tried.", "The shortest contact between the crystal's layers is S–S.", "The layer was relaxed with about 14 Å of vacuum between its images, keeping its symmetry, and wasn't tested for distortions or unstable vibrations. Its cell is converged to about 0.3% by its stress, with any steps made between relaxations in fixed cells.", "The space group and the ground state are the bulk crystal's, as are the sizes of the errors in the later notes, though their warnings about the method hold for the layer too.", "The remaining notes are on the crystal's structure and ground state.", "A real form can lie above another if it is made at high pressure or temperature. DFT can also misrank two forms, as r²SCAN puts rutile above anatase, and hcp Co above bcc.", "r²SCAN+rVV10 can give a metal moments that are too large, or that the real one lacks, and can choose the wrong order."], "caution": "Some of these results are doubtful; see the notes after them.", "structure": {"free_layer": {"layer_group_in_its_standard_setting": "p-3m1", "cell": {"a": 3.248, "b": 3.248, "gamma": 120.0}, "columns": ["element", "x", "y", "height_Å", "moment_within_its_sphere_μB"], "atoms": [["V", 0.0, 0.0, 0.0, 1.05], ["S", 0.3333, 0.6667, -1.428, -0.11], ["S", 0.6667, 0.3333, 1.428, -0.11]], "relaxed_in": "r²SCAN+rVV10"}, "bulk_crystal": {"cell": {"a": 3.257, "c": 5.746}, "sites": [["V", "1a", 0, 0, 0], ["S", "2d", "1/3", "2/3", 0.2472]], "relaxed_in": "r²SCAN+rVV10", "starting_structure": "a calculated one from the Materials Project"}}, "values": {"exfoliation_energy_meV_per_Å2": 23.5, "exfoliation_energy_meV_per_atom": 72, "layer_band_gap_eV": 0.1, "layer_gap_is_direct": false, "layer_least_direct_gap_within_one_spin_eV": 0.41, "layer_valence_top_at": "Γ", "layer_conduction_bottom_at": "M", "layer_band_gap_hse06_eV": 0.58, "layer_ionisation_energy_eV": 5.73, "layer_electron_affinity_eV": 5.63, "layer_magnetic_order": "ferromagnetic", "layer_net_moment_μB_per_formula_unit": 1.0, "layer_thickness_between_outermost_nuclei_Å": 2.86, "layer_strain_when_freed_percent": -0.3, "layer_spacing_in_the_crystal_Å": 5.75, "shortest_contact_between_layers_Å": 3.46}, "ground_state": {"method": "r²SCAN+rVV10", "program": "dft", "energy_above_hull_meV_per_atom": 27, "magnetic_order": "ferromagnetic", "kind_of_order_is_decided_in_this_method": false}, "notes_on_the_results": {"notes": ["The edges of the layer's gap belong to opposite spins.", "Where the edges lie is less sure than the gap, since other valleys may come close.", "In HSE06, by the DFT code, at the same positions and without spin–orbit coupling, the layer's gap is 0.58 eV. The crystal's gap in HSE06 is 0.40 eV.", "r²SCAN can give a metal moments that the real one lacks, so the layer's may be false, and so may the gap that it has with them.", "The remaining notes are on the crystal's structure and ground state.", "Another structure of this formula, one from the Materials Project in space group P6_3/mmc, lies 13 meV per atom below the crystal.", "The magnetic order is undecided, since the lowest states are too close to rank with confidence.", "The V ions lie on a symmetry axis and, by a rough count from the net moment, may have their d level partly filled, and no run started from a Jahn–Teller distortion that alternates from ion to ion. So r²SCAN+rVV10 could have missed a gap that needs such a distortion, or an order of the orbitals or charges.", "The ground state's bands, in r²SCAN+rVV10, touch or overlap only slightly, and that functional can close a real gap."]}, "run_times": {"this_property": ["r²SCAN+rVV10 single point, 6 runs (3 atoms, spin-polarised): from 9 s (100 k-points, cell with vacuum) to 92 s (3,468 k-points) on 4 vCPUs, summing to 4.3 min.", "r²SCAN+rVV10 single point (3 atoms, 3,468 k-points, spin-polarised): 49 s on 16 vCPUs (Intel Xeon).", "r²SCAN+rVV10 relaxation in a fixed cell, 2 runs (3 atoms, 289 k-points, spin-polarised, cell with vacuum, 3 steps): 9 to 13 s each on 16 vCPUs (Intel Xeon).", "r²SCAN+rVV10 relaxation in a fixed cell (3 atoms, 289 k-points, spin-polarised, cell with vacuum, 3 steps): 45 s on 4 vCPUs (AMD EPYC 7R43).", "r²SCAN+rVV10 single point with band energies (3 atoms, 100 k-points, bands at 172 k-points, spin-polarised, cell with vacuum): 7 s on 16 vCPUs (AMD EPYC).", "r²SCAN+rVV10 single point with band energies (3 atoms, 100 k-points, bands at 53 k-points, spin-polarised, cell with vacuum): 17 s on 4 vCPUs (Intel Xeon).", "HSE06 single point with band energies, 6 runs (3 atoms, spin-polarised): from 51 s (98 k-points, bands at 5 k-points, cell with vacuum) to 96 s (320 k-points, bands at 8 k-points) on 16 vCPUs, summing to 7.5 min.", "PBEsol+U single point, 9 runs (3 atoms, spin-polarised): from 1 s (75 k-points) to 12 s (25 k-points, cell with vacuum) on 4 vCPUs, summing to 40 s.", "PBEsol+U search for the lowest filling of the orbitals, 2 runs (3 atoms, spin-polarised, light settings): 6 s (75 k-points) and 14 s (25 k-points, cell with vacuum) on 4 vCPUs.", "Together these used 2.8 vCPU-hours."]}}